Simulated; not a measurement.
{"formula": "Ca4Ga2Si5", "space_group": "P2/m", "property": "plasma frequency and Fermi velocity", "method": {"name": "r²SCAN", "program": "The DFT code and BoltzTraP2 26.3.1", "known_error": "In our tests on 28 metals, its plasma frequencies missed the measured ones by 13% in the median and were mostly too high, most of all in the magnets Fe and FeSn, at 1.7 and 2.6 times the measured."}, "notes": ["BoltzTraP2 interpolated the bands from 637 irreducible k-points. The sums over the Fermi surface are at 300 K, without spin–orbit coupling. The plasma frequency is Drude's, unscreened. All electrons are taken to have one mean free path λ, which isn't calculated. Correlations that make electrons heavier are left out."], "values": {"plasma_frequency_eV": 3.5, "rms_fermi_velocity_1e5_m_per_s": 6.42, "resistivity_times_mean_free_path_1e-16_ohm_m2": 27.0, "lowest_plasma_frequency_eV": 3.26, "highest_plasma_frequency_eV": 3.9, "resistivity_times_mean_free_path_along_best_axis_1e-16_ohm_m2": 23.7, "resistivity_times_mean_free_path_along_worst_axis_1e-16_ohm_m2": 33.9}, "structure": {"cell": {"a": 6.908, "b": 4.44, "c": 7.849, "beta": 92.68}, "sites": [["Ca", "2m", 0.2306, 0, 0.3615], ["Ca", "2m", 0.2649, 0, 0.8685], ["Ga", "2n", 0.4198, 0.5, 0.6293], ["Si", "1b", 0, 0.5, 0], ["Si", "2n", 0.0747, 0.5, 0.6451], ["Si", "2n", 0.3882, 0.5, 0.1089]], "relaxed_in": "r²SCAN", "starting_structure": "a calculated one from the Alexandria database"}, "ground_state": {"method": "r²SCAN", "program": "dft", "energy_above_hull_meV_per_atom": 98, "magnetic_order": "none"}, "notes_on_the_results": {"notes": ["The plasma frequency is 3.90 eV at 16° from [101], 3.31 along b and 3.26 at 23° from [10−1], with a root mean square of 3.50. On their own k-mesh, these sums have 0.25 states per eV and atom at the Fermi level.", "The resistivity times λ is 23.7 × 10⁻¹⁶ Ω m² at 14° from [101], 25.5 along b and 33.9 at 21° from [10−1], with a harmonic mean of 27.0."]}, "run_times": {"this_property": ["r²SCAN single point with band energies, 5 runs (11 atoms, 200 k-points): from 11 s (bands at 237 k-points) to 22 s (bands at 637 k-points) on 16 vCPUs (AMD EPYC), summing to 77 s.", "BoltzTraP2, band interpolation and Boltzmann transport, 3 runs (11 atoms, 5 bands): from 3 s (95 irreducible k-points) to 6 s (637 irreducible k-points) on 4 vCPUs (AMD EPYC), summing to 14 s.", "Together these used 21 vCPU-minutes."]}}